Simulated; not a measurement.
{"formula": "TiVI6", "space_group": "P-31m", "property": "refractive index and optical absorption", "method": {"name": "r²SCAN+U+rVV10 by independent particles, moved to HSE06's gap, without excitons, local fields, phonons or spin–orbit coupling", "program": "dft", "known_error": "We have no test on magnets, and in our tests on 54 other crystals with direct gaps over 1.2 eV, it missed the refractive index measured below the gap by 3% on average."}, "notes": ["In a magnet one shift for all transitions is crude, and those within an ion's own shell, which colour many such crystals, are missing. Local fields would lower the index and the absorption most for light polarised perpendicular to its chains. If p, d or f levels of I form a band edge, spin–orbit coupling mixes them, which can brighten a weak or forbidden transition, though not one that parity forbids.", "Spin–orbit coupling, which is left out, narrows the band gap by an estimated 0.06 eV, and may move the onsets by as much.", "HSE06 can hold up moments and open a false gap in a compound that is really a metal, as many with one d electron or a mixed valence are.", "The onsets share the error of HSE06's gap. In our tests on 44 magnetic insulators of 3d metals, HSE06 missed the measured gap, mostly an edge of absorption, by 0.7 eV on average, and was usually too wide.", "The remaining notes are on the crystal's structure and ground state.", "In our tests on five chlorides and bromides, the gap in r²SCAN with a U was up to 1.5 eV too narrow.", "r²SCAN+U+rVV10 can choose the wrong magnetic order, or give one to a crystal that really has none."], "caution": "Some of these results are doubtful; see the notes after them.", "structure": {"cell": {"a": 7.094, "c": 6.616}, "sites": [["Ti", "1a", 0, 0, 0], ["V", "1b", 0, 0, 0.5], ["I", "6k", 0.3161, 0, 0.2442]], "relaxed_in": "r²SCAN+U+rVV10 (U = 1.4 eV on Ti and 1 eV on V)", "starting_structure": "a calculated one, made by putting other elements into a structure from the Materials Project or the Crystallography Open Database and relaxing it with the learned potential PET-OMat"}, "values": {"refractive_index_at_long_wavelengths": 2.61, "electronic_permittivity": 6.82, "refractive_index_at_589_nm": 2.91, "refractive_index_at_589_nm_by_polarisation": {"across c": 3.11, "along c": 2.47}, "birefringence_at_long_wavelengths": 0.458, "birefringence_at_589_nm": 0.646, "abbe_number": null, "onset_of_direct_absorption_at_1_per_μm_eV": 1.42, "onset_above_band_gap_eV": 0.08, "onset_of_direct_absorption_at_10_per_μm_eV": 1.42, "direct_absorption_at_589_nm_per_μm": 11, "efficiency_of_an_ideal_solar_cell_0.5_μm_thick_by_direct_absorption_percent": 30.7}, "ground_state": {"method": "r²SCAN+U+rVV10", "program": "dft", "energy_above_hull_meV_per_atom": 11, "magnetic_order": "antiferromagnetic"}, "notes_on_the_results": {"notes": ["Every transition is moved up by 0.42 eV, which makes the least direct gap 1.42 eV, as in HSE06. The band gap in HSE06 is 1.34 eV, and without phonons nothing is absorbed between the two.", "The transition across r²SCAN+U+rVV10's least direct gap is weak: its Kane energy 2|p|²/m is 0.28 eV, as a mean over polarisations (0.00 across c and 0.83 along c). No transition at that point up to 3.0 eV higher has a mean Kane energy of 1 eV. But absorption is strong just above that gap, so the transition across the least direct gap doesn't describe the edge.", "The polarisations' onsets lie close together: their spread, from where one reaches 1 per μm to where all do, is 0.06 eV.", "Up to 8 eV, the mean ε₂, smoothed by 0.1 eV, has 5 peaks, of which the lowest in energy and the most prominent are 4.9 at 1.5 eV, 5.3 at 2.6 eV, 4.9 at 3.5 eV and 5.1 at 5.1 eV.", "Light of 589 nm lies above the direct gap, so the index there is the real part of a complex one, which we haven't tested and which can change fast with the wavelength. The mean index rises by 0.3093 from 656 to 486 nm, for an Abbe number of 6.1, which doesn't count, since the crystal absorbs at or near those wavelengths.", "Sunlight (AM1.5G) offers 35.1 mA/cm² above the band gap of 1.34 eV, of which a film 500 nm thick on a mirror, with no reflection at its front, absorbs 32.1 by direct transitions. With only the radiative loss of a perfect absorber with that gap, a film's efficiency would be 30.7%."]}, "run_times": {"this_property": ["HSE06 single point with band energies (16 atoms, 18 k-points, bands at 3 k-points, spin-polarised): 3.0 min on 16 vCPUs (Intel Xeon).", "HSE06 single point with band energies (16 atoms, 18 k-points, bands at 3 k-points, spin-polarised): 81 s on 32 vCPUs (Intel Xeon).", "PBEsol+U single point, 6 runs (16 atoms, 2×2×2 k-mesh, spin-polarised): 16 s to 2.1 min each on 4 vCPUs (Intel Xeon), summing to 8.8 min.", "PBEsol+U search for the lowest filling of the orbitals (16 atoms, 2×2×2 k-mesh, spin-polarised, light settings): 66 s on 4 vCPUs (Intel Xeon).", "r²SCAN+U+rVV10 single point with independent-particle optics (16 atoms, 75 k-points, 245 bands, k·p interpolation between the k-points, spin-polarised): 3.3 min on 16 vCPUs (Intel Xeon).", "r²SCAN+U+rVV10 single point with independent-particle optics (16 atoms, 75 k-points, 1 k-point for the optics, 48 empty bands, spin-polarised): 40 s on 16 vCPUs (Intel Xeon).", "Together these used 3.2 vCPU-hours."]}}